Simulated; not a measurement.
{"formula": "BiInS2", "space_group": "C2/m", "property": "Seebeck coefficient against doping and temperature", "of": {"carriers": "holes"}, "method": {"name": "Boltzmann equation at a constant relaxation time, on r²SCAN's bands with spin–orbit coupling and without rVV10", "program": "The DFT code and BoltzTraP2 26.3.1", "known_error": "In our tests on six undoped semimetals at 300 K, it had the wrong sign in four, and missed the measured coefficients by 9 to 177 μV/K. In later tests with the DFT code on ScAs and WSi₂, whose bands overlap by over 1 eV, it had the right signs, and missed their small coefficients by up to 7 μV/K. Our only test on a doped crystal whose bands overlap by over 0.1 eV in r²SCAN was Cu₃SbSe₄, which is really a semiconductor, and there it missed measured coefficients by up to 340 μV/K. Our checks add no k-points between the lines that a note describes, so a value can occasionally be off by several times what they show, above all where many bands cross near an edge, as in a supercell."}, "notes": ["Each mass is that of one parabolic band with as many holes and the same conductivity or Seebeck coefficient. Those are of the holes alone, and count the undoped crystal's own among them.", "While one sign of carrier conducts, the coefficient depends on how the relaxation time changes with energy, and not on its length. The second set of values has scattering in proportion to the density of states, which in doped crystals missed measurements by more, nearly always falling short, and sometimes had the wrong sign. Among undoped semimetals it had the measured sign in CoSi, NbP, NbAs, TaAs and ScAs, but on r²SCAN's bands not in Fe₂VAl.", "Doping only moves the Fermi level in the static crystal's bands, which is crude at 10²¹ per cm³. Phonon drag and polarons are left out, and whether the crystal can be so doped or so heated isn't calculated."], "caution": "Some of these results are doubtful; see the notes after them.", "values": {"net_doping_per_cm3": [1e+18, 1e+19, 1e+20, 1e+21], "seebeck_coefficient_microvolt_per_K": {"300 K": [15, 16, 18, 8], "600 K": [20, 21, 27, 15], "900 K": [13, 14, 23, 20]}, "seebeck_coefficient_with_scattering_by_density_of_states_microvolt_per_K": {"300 K": [-5, -5, -8, 15], "600 K": [12, 11, 7, 25], "900 K": [25, 25, 23, 30]}, "seebeck_coefficient_by_axis_microvolt_per_K": {"best conducting": {"300 K": [38, 38, 35, 9], "600 K": [64, 64, 61, 18], "900 K": [70, 70, 71, 26]}, "second": {"300 K": [-29, -29, -29, -29], "600 K": [-57, -57, -59, -63], "900 K": [-82, -83, -85, -94]}, "third": {"300 K": [-17, -17, -18, -49], "600 K": [-67, -66, -58, -92], "900 K": [-122, -121, -116, -124]}}, "conductivity_over_relaxation_time_1e18_per_ohm_m_s": {"300 K": [32, 32, 36, 65], "600 K": [34, 34, 37, 64], "900 K": [38, 38, 39, 63]}, "conductivity_over_relaxation_time_by_axis_1e18_per_ohm_m_s": {"best conducting": {"300 K": [62, 64, 77, 190], "600 K": [66, 67, 78, 180], "900 K": [74, 75, 84, 180]}, "second": {"300 K": [25, 25, 21, 5.2], "600 K": [27, 26, 23, 5.8], "900 K": [28, 27, 24, 6.6]}, "third": {"300 K": [8.6, 8.5, 7.8, 1.8], "600 K": [9.4, 9.3, 8.2, 2.0], "900 K": [11, 11, 9.6, 2.4]}}, "undoped_seebeck_coefficient_microvolt_per_K": {"300 K": 15, "600 K": 20, "900 K": 13}, "undoped_seebeck_coefficient_with_scattering_by_density_of_states_microvolt_per_K": {"300 K": -5, "600 K": 12, "900 K": 25}, "undoped_seebeck_coefficient_by_axis_microvolt_per_K": {"best conducting": {"300 K": 38, "600 K": 64, "900 K": 70}, "second": {"300 K": -29, "600 K": -57, "900 K": -82}, "third": {"300 K": -17, "600 K": -67, "900 K": -122}}, "undoped_conductivity_over_relaxation_time_1e18_per_ohm_m_s": {"300 K": 32, "600 K": 34, "900 K": 38}, "undoped_conductivity_over_relaxation_time_by_axis_1e18_per_ohm_m_s": {"best conducting": {"300 K": 62, "600 K": 65, "900 K": 74}, "second": {"300 K": 26, "600 K": 27, "900 K": 28}, "third": {"300 K": 8.6, "600 K": 9.5, "900 K": 11}}, "undoped_carriers_of_each_sign_per_cm3": {"300 K": 1.2e+20, "600 K": 1.5e+20, "900 K": 2e+20}, "fermi_level_below_the_valence_band_top_eV": {"300 K": [0.21, 0.21, 0.25, 0.55], "600 K": [0.21, 0.21, 0.25, 0.55], "900 K": [0.21, 0.22, 0.25, 0.55]}, "conductivity_mass_in_electron_masses": {"300 K": [0.18, 0.18, 0.21, 0.44], "600 K": [0.21, 0.21, 0.23, 0.45], "900 K": [0.25, 0.25, 0.27, 0.46]}, "seebeck_mass_in_electron_masses": {"300 K": [0.38, 0.39, 0.45, 0.29], "600 K": [0.43, 0.43, 0.46, 0.29], "900 K": [0.46, 0.46, 0.46, 0.29]}, "highest_power_factor_over_relaxation_time_1e10_W_per_m_K2_s": {"300 K": 1.6, "600 K": 4.3, "900 K": 5.7}, "doping_at_that_power_factor_per_cm3": {"300 K": 3e+20, "600 K": 4e+20, "900 K": 5e+20}, "seebeck_coefficient_at_that_power_factor_microvolt_per_K": {"300 K": 19, "600 K": 31, "900 K": 34}, "overlap_of_these_bands_eV": 0.52}, "structure": {"cell": {"a": 16.721, "b": 3.987, "c": 6.389, "beta": 91.21}, "sites": [["Bi", "4i", 0.2466, 0, 0.6823], ["In", "2a", 0, 0, 0], ["In", "2d", 0, 0.5, 0.5], ["S", "4i", 0.0852, 0, 0.6631], ["S", "4i", 0.4156, 0, 0.828]], "relaxed_in": "r²SCAN+rVV10", "starting_structure": "a calculated one from the Alexandria database"}, "ground_state": {"method": "r²SCAN+rVV10", "program": "dft", "energy_above_hull_meV_per_atom": 32, "magnetic_order": "none"}, "notes_on_the_results": {"notes": ["The undoped crystal's own electrons and holes change the coefficient by 10 μV/K or more up to 10²⁰ per cm³ at 300 K, up to 10²⁰ at 600 K and up to 10²⁰ at 900 K, and the second set's often at heavier doping and lower temperature too. Those values hang on the overlap, and on giving electrons and holes the same relaxation time. r²SCAN can close a real gap. HSE06 gives these bands no gap.", "The bands have an overlap of 0.52 eV, against an overlap of 0.24 eV without spin–orbit coupling. A narrow gap or an overlap can change much with the method, and these results with it.", "Within 0.3 eV of their top, the valence bands have maxima at the zone-boundary point k = (0, 0, 0.5) (one valley) and at the zone-boundary point k = (1, 0, −0.5) (one valley, 0.06 eV lower). Here k is in the reciprocal axes of the conventional cell. Valleys with a barrier of under 15 meV between them count as one. Where two bands cross, the interpolation can make the crossing look like a valley.", "The sums count the calculated bands' states within 1.2 eV of the band edges, with BoltzTraP2's limit on the Fermi function's argument (fd._FD_XMAX) set to 60. For the second set, our script finds the mean squared velocity at each energy in bins of 0.005 meV, on up to eight randomly shifted k-meshes.", "BoltzTraP2 interpolated the bands from 1,466 k-points that symmetry leaves distinct, and misses further points near the edges by about 1 meV. The crystal's lattice planes lie up to 8.4 Å apart, so each k-point near a band edge was put on a line of 16 across the zone, at right angles to those planes. As a check, the sums were repeated with lines of half as many, and with a Fourier series that is smoother from one line to the next, and on a coarser mesh of the interpolated bands, each time with other random shifts. That changes the given tables of Seebeck coefficients and conductivities by 1% or less, with a coefficient's size taken as at least 86 μV/K and at most 500.", "If the real crystal has a gap, even HSE06 may leave it too narrow or closed, since the structure was relaxed without one, which can move the bonds that set it.", "The undoped values hang on the overlap, and the coefficient above all on the assumption that electrons and holes have the same relaxation time. At 300 K the two sets disagree even in its sign, so the bands alone don't settle it.", "The values without an axis are for grains of all orientations side by side. In so low a symmetry the axes are the conductivity's principal ones, which are found anew at each doping and temperature. It can conduct under 5% as well along the second and along the third as it does at best, so the coefficient there is of little use, and a few carriers of the other sign can set it.", "The highest power factor is sought among the dopings of 10¹⁷ to 10²¹ per cm³ that give the coefficient the carriers' own sign, and leave the Fermi level within 0.5 eV of the overlap. At 300, 600 and 900 K its coefficient is under 100 μV/K in size, so the carriers' own conduction of heat would leave a poor thermoelectric.", "The remaining notes are on the crystal's structure and ground state.", "Spin–orbit coupling takes the ground state's density of states at the Fermi level from 0.03 to 0.06 per eV per atom."]}, "run_times": {"this_property": ["r²SCAN single point (8 atoms, 48 k-points): 7 s on 4 vCPUs (AMD EPYC).", "r²SCAN single point (8 atoms, 450 k-points): 12 s on 16 vCPUs (AMD EPYC).", "r²SCAN single point with band energies (8 atoms, 240 k-points, bands at 264 k-points): 15 s on 16 vCPUs (AMD EPYC).", "r²SCAN single point with band energies (8 atoms, 240 k-points, bands at 20 k-points): 17 s on 4 vCPUs (AMD EPYC).", "r²SCAN+SOC single point with band energies, 8 runs (8 atoms, 288 k-points): from 22 s (bands at 58 k-points) to 77 s (bands at 207 k-points) on 16 vCPUs, summing to 7.3 min.", "BoltzTraP2, band interpolation and Boltzmann transport, 3 runs (8 atoms, 4 bands): from 40 s to 91 s (both of those: 1,466 irreducible k-points) on 4 vCPUs (AMD EPYC), summing to 3.5 min.", "BoltzTraP2, band interpolation and Boltzmann transport (8 atoms, 4 bands, 1,466 irreducible k-points): 78 s on 16 vCPUs (AMD EPYC).", "BoltzTraP2, band interpolation and search for valleys (8 atoms, 4 bands, 646 irreducible k-points): 16 s on 4 vCPUs (AMD EPYC).", "Together these used 2.7 vCPU-hours."]}}